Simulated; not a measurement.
{"formula": "CaPd3V4O12", "space_group": "R-3", "property": "Bader charges", "method": {"name": "r²SCAN+U (U = 1 eV on V), with Bader's analysis of the density", "program": "our DFT code", "known_error": "In our tests on over 100 crystals, our DFT code's and VASP's mean charges of an element differed by 0.01 e in the median, and by about 0.3 e at most, in perchlorates, where our DFT code's match a calculation with all the electrons."}, "notes": ["A Bader charge is not an oxidation state: in a salt it's usually smaller, and in an alloy it also counts how the atoms share the space.", "Our own script averages the atoms' charges, and gives any maximum of the density on a bond between two like atoms of a non-metal or metalloid to those atoms.", "Electrons between the atoms, as in an electride, count as an atom's unless the density has a maximum there.", "The remaining notes are on the crystal's structure and ground state.", "The measured crystal that matches it was made under high pressure, and may be only metastable at normal pressure.", "r²SCAN+U can choose the wrong magnetic order, or give one to a crystal that really has none.", "A U can give moments to a compound with one d electron that really has none, as it does the metal SrVO₃, and VO₂, whose ions really pair.", "With a U, an order of the d orbitals can distort a crystal far more than it really does."], "caution": "The crystal's structure or ground state is in some doubt; see the notes after the results.", "values": {"mean_charges_e": {"Ca": 1.6, "Pd": 1.0, "V": 2.21, "O": -1.12}, "mean_basin_volumes_Å3": {"Ca": 10.7, "Pd": 13.6, "V": 6.9, "O": 10.4}}, "structure": {"cell": {"a": 10.525, "c": 6.373}, "sites": [["Ca", "3a", 0, 0, 0], ["Pd", "9e", 0.5, 0, 0], ["V", "3b", 0, 0, 0.5], ["V", "9d", 0.5, 0, 0.5], ["O", "18f", 0.0211, 0.1568, 0.6836], ["O", "18f", 0.0421, 0.2605, 0.0683]], "relaxed_in": "r²SCAN+U (U = 1 eV on V)", "starting_structure": "a measured one from the Crystallography Open Database"}, "ground_state": {"method": "r²SCAN+U", "program": "our DFT code", "energy_above_hull_meV_per_atom": 112, "magnetic_order": "ferromagnetic"}, "notes_on_the_results": {"notes": ["The remaining notes are on the crystal's structure and ground state.", "The crystal's relaxation began in space group Im-3 with 20 atoms in the primitive cell, and didn't keep that symmetry.", "The crystal comes out as a metal with its U, which suits insulators: a U favours moments, and an order of charges or orbitals that would open a gap can be missed."]}, "run_times": {"this_property": ["Our DFT code, r²SCAN+U single point with Bader charges (20 atoms, 8×8×8 k-mesh, spin-polarised): 2.8 min on 16 vCPUs (AMD EPYC)."]}}